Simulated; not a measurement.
{"film": "amorphous Sn–Zn oxide (Sn:Zn = 1:1)", "defect": "an oxygen vacancy", "series": "Oxygen vacancies in amorphous Sn–Zn oxide (Sn:Zn = 1:1), from site to site", "method": "Plane-wave PAW DFT in our DFT code, at the one k-point (¼, ¼, ¼) and at the film's own fixed lattice. r²SCAN found the structures, with the middle of a smooth cutoff at 330 eV in the searches and then at 540 eV. HSE06, DD-PBE0 and HISS are single points at those structures, at 510 eV. DD-PBE0 has 1/ε∞ = 0.263 of exact exchange, by the film's calculated ε∞, and HISS is a double range-separated hybrid. An even number of electrons was relaxed without spin, and then tested for a lower magnetic state in r²SCAN, but in the hybrids only at saddles with a narrow gap. \"HSE06, relaxed\" is no single point, but has each structure converged again in HSE06. At each charge DFT relaxed starting structures about the site, and for a full shell that stayed there a learned potential proposed more. The lowest form at the site was taken, which needn't be the lowest in the cell. Where hops were searched, it then settled, step by step, into any lower minimum that it reaches with its electrons kept, either over less than 0.2 eV or, if that minimum is no hop away, by a way no higher than its lowest hop. Values are for the settled form unless they say otherwise. A vacancy lies at that O site of the perfect film which is left over when all O are matched to those by the least movement, so it can move while trapped electrons stay on some of the same metals. An ionised one often settles at another site, and its main level then includes that move. Annealing, which wasn't done, would let an ionised one find lower sites and the glass close up further about it, and so raise its levels. Where no other start held two electrons, some moved metals or an O by 1 to 3 Å to make room for them, and how fast such a form arises is unknown. A formation energy has the Fermi level at the conduction edge, counts O from ½O₂ and H from ½H₂ at rest, and has Kumagai and Oba's correction for a charge's images. A level (q/q′) is the Fermi level at which those charges tie. Levels are counted from the same method's conduction edge in the perfect cell, with its atoms at rest, so a negative one is in the gap and a positive one in the band. That edge is at Γ, from a 2×2×2 mesh. Electrons that spread over more than a quarter of the atoms are the band's, and give no value. Atoms' shares and charges, lengths and harmonic wavenumbers are r²SCAN's. A free energy adds the ideal gas and three modes for each atom that comes or goes, and no other change in the film's vibrations or edges. To see whether the glass itself had relaxed, each full shell's form was undone, with any missing O put back in the best of up to 25 holes. A form one hop away wasn't, and may include such a gain. It's the end of one of the lowest few hops, and others may end lower. A metal counts as bonded to O and to H within 2.6 and 2.35 Å for Sn and 2.5 and 2.25 Å for Zn. A bond to O is broken or made if it passes that by 0.15 Å on both sides. Coordinates are in Å from the O, the vacant site, the H or the middle of two H.", "film's_making": "The film is modelled by 6 cubic and periodic cells of 155 atoms, with no surface and no hydrogen of their own. They're fully oxidised (Sn at +4, Zn at +2), so no cation dopes them, and they have no carriers. A learned potential cooled each from a melt, at 30 K/ps from 1,900 to 700 K, at no pressure. Its cations began mixed at random, and cells so small can't show whether they would separate. r²SCAN relaxed the cells to zero pressure, though a cube keeps a shear stress, mostly of 1 to 2 GPa, and aged them: it put a vacancy (neutral, and +2) or a proton at each O, or a hydride beside each metal atom, relaxed, undid that and relaxed again, and kept forms that were over 0.04 eV lower with no O–O or metal–metal bond. A wider search can still find lower ones. A sputtered or ALD film isn't made so, and its structure may differ.", "known_errors": "A random sample of defects was repeated, across some tens of amorphous oxides of In or Sn with various other cations. At the same structures, 34 r²SCAN levels differed in VASP by 0.03 eV, and 70 formation energies by 0.05 (root mean squares; 2 and 4% of the gap). From each method's conduction edge, 136 levels lay on average 0.53 eV higher in r²SCAN than in the RPA with G₀W₀'s edge, and 0.38 higher in HSE06 (20 and 14% of G₀W₀'s gap). DD-PBE0's and HISS's differed from the RPA's by 2 and 4% of it (root mean squares), though their gaps are 19 and 23% wider. None of those was a one-electron level, or that of a hydroxyl's own search. The following tests are of the same methods in amorphous In–Ga–Zn oxides, and not in this film. At 34 sites r²SCAN's search was repeated with twice the effort and another seed. Of their 60 forms, 49 kept their energy within 0.05 eV. Seven came out lower, by up to 0.4 eV (about 30% of r²SCAN's gap), and four higher, by up to 0.75. Forms in five compositions were relaxed again in cells eight times as large, in r²SCAN at the lower cutoff and with no new search. Some bare vacancies then gave their electrons to the band, and fell by 0.4 to 1.5 eV (30% of r²SCAN's gap or more), so the small cell can hold forms that a film wouldn't. They were all three neutral ones whose filled level lay within 0.3 eV of the conduction edge, three of 13 from there to 0.7, and seven of nine at +1 within 0.6, but none of 13 deeper forms. With electrons kept at the defect, 39 levels moved by 0.05 eV (root mean square; 4% of that gap), and 81 formation energies by 0.06, but 20 others, in which more than five atoms move over 0.5 Å, by 0.18 (15%). Where the ionised vacancy barely stays at its site, how far it settles depends on the search. ", "lab_check": "Nothing that this method gives for defects in this film has been checked against measurements. Against six measured amorphous oxides with Sn or Mg, HSE06's gaps were on average 31% too narrow, and HISS's and DD-PBE0's 12 and 15% off (root mean squares). What follows is of the same method in oxides of In, Ga and Zn alone. We found no measured thermodynamic level or formation energy of this defect in an amorphous film, so those and their trends with composition are unchecked. In crystalline ZnO, each method makes the vacancy deep, with no stable +1 charge, as is observed. Its filled level's depth there was 32% (1.0 eV) less than its absorption peak's energy in HSE06, which misses our bar of 0.8 eV, and 9 to 11% less in DD-PBE0 and HISS. With no bar set, 53 neutral vacancies' filled levels in amorphous InGaZnO₄ were compared with the mean optical depths of states in two sorts of transistor, which were put down to vacancies only by comparison with DFT. On average HSE06's were 17 and 31% too shallow, DD-PBE0's 36 and 13% too deep, and HISS's within 15%. HSE06's gap of amorphous InGaZnO₄ is 21% under measured ones, and DD-PBE0's and HISS's are 8 to 9% over.", "cell": {"atoms": "Sn31 Zn31 O93", "side_Å": 12.45, "film's_density_g/cm³": 6.2}, "site": "cell 3, site 79 (Sn2Zn), an O that was chosen at random, apart from its cell's others", "that_O_in_the_perfect_film": {"its_metals_(and_how_many_O_each_has)": "Zn at 1.99 Å (5 O), Sn at 2.03 Å (6 O), Sn at 2.09 Å (6 O)", "Bader_charge_e": -1.3, "electron's_potential_energy_over_the_mean_at_O_eV": 0.12, "atoms_within_3.5_Å_xyz": "O 0.00 0.00 0.00; Zn -1.07 1.56 -0.63; Sn 1.86 -0.72 -0.37; Sn -1.36 -1.13 1.11; O -1.91 -1.69 -0.89; O -2.54 0.49 0.94; O 0.08 -1.05 2.63; O 2.55 0.40 1.25; Zn -0.79 -1.32 -2.46; O 1.24 -1.45 -2.27; O 1.58 -2.51 0.51; O 2.38 0.89 -1.77; O -0.11 2.44 -2.11; O -2.63 1.04 -1.80; O -1.55 2.88 0.97"}, "cell's_gap_eV": {"r²SCAN": 1.31, "HSE06": 2.4, "DD-PBE0": 3.23, "HISS": 3.36, "HSE06, relaxed": 2.47}, "calculated_static_permittivity_in_the_correction": 13.5, "charges": [{"charge": "+2", "starting_structures": "28, of which 2 went to another place or bonding", "film's_change": {"furthest_move": "Zn by 1.11 Å", "move_over_0.5_Å": "2 Zn and 2 O", "bonds_broken": "1 Zn–O", "bonds_made": "1 Zn–O"}, "atoms_within_3.5_Å_xyz": "O -1.24 -1.55 -0.74; Sn -1.56 -1.19 1.32; Sn 2.23 -0.89 -0.44; O 0.15 -1.03 2.29; Zn -1.38 2.08 -0.64; O -2.38 0.58 0.86; O 2.44 0.41 1.11; Zn -0.58 -1.32 -2.57; O 1.40 -1.46 -2.28; O 1.65 -2.54 0.46; O 2.46 0.83 -1.80; O -0.11 2.40 -2.08; O -2.71 1.20 -1.81", "formation_energy_eV": {"r²SCAN": 3.23, "HSE06": 3.37, "DD-PBE0": 4.11, "HISS": 4.44, "HSE06, relaxed": 3.46}, "of_which_the_images'_correction_in_r²SCAN_eV": 0.38, "a_lower_form_one_hop_away": {"hop": "the vacancy moves", "barrier_in_r²SCAN_eV": 0.56, "formation_energy_eV": {"r²SCAN": 2.78, "HSE06": 2.87, "DD-PBE0": 3.62, "HISS": 4.01, "HSE06, relaxed": 2.96}}}, {"charge": "+1", "starting_structures": "3, of which 3 gave electrons to the conduction band", "no_form": "r²SCAN found none here, and the hybrids weren't tried."}, {"charge": "0", "starting_structures": "35, of which 8 gave electrons to the conduction band", "trapped_electrons": {"of_the_highest_filled_level": "Sn with 5 O has 26% (and gains 0.85 e)"}, "film's_change": {"furthest_move": "Zn by 0.40 Å"}, "atoms_within_3.5_Å_xyz": "Sn 1.72 -0.73 -0.36; Sn -1.43 -1.20 1.17; Zn -1.33 1.87 -0.62; O -1.60 -1.64 -0.88; O -2.38 0.55 0.82; O 0.08 -1.03 2.55; O 2.53 0.45 1.31; Zn -0.68 -1.39 -2.59; O 1.60 -2.60 0.52; O 1.29 -1.49 -2.41; O -0.14 2.45 -2.04; O 2.41 0.93 -1.88; O -2.73 1.13 -1.81", "trapped_electrons'_Kohn–Sham_level_eV": {"r²SCAN": -0.19, "HSE06": -0.61, "DD-PBE0": -1.31, "HISS": -0.96, "HSE06, relaxed": -0.8}, "formation_energy_eV": {"r²SCAN": 3.87, "HSE06": 3.68, "DD-PBE0": 3.73, "HISS": 4.14, "HSE06, relaxed": 3.66}}], "level_(+2/0)_from_the_conduction_edge_eV": {"r²SCAN": 0.32, "HSE06": 0.16, "DD-PBE0": -0.19, "HISS": -0.15, "HSE06, relaxed": 0.1}, "that_level_with_the_lower_forms_one_hop_away_eV": {"r²SCAN": 0.55, "HSE06": 0.4, "DD-PBE0": 0.06, "HISS": 0.07, "HSE06, relaxed": 0.35}, "stable_charge_at_the_conduction_edge,_before_any_hop": {"r²SCAN": "+2", "HSE06": "+2", "DD-PBE0": "0", "HISS": "0", "HSE06, relaxed": "+2"}, "those_methods_agree_on_it": false, "notes": ["At charge 0, in r²SCAN, the highest filled level lies over the conduction edge or within 0.3 eV of it, so in a larger cell the band may take its electrons.", "At charge 0, r²SCAN's search found a way under 0.2 eV high on which it gives electrons to the conduction band.", "In DD-PBE0 and HISS, the other charge is the stable one after that hop."], "note_on_the_runs": "A run of rough relaxations has up to four, with the time of all and the steps of the longest.", "run_times": ["rough r²SCAN relaxations of a search, in our DFT code, 28 runs (154 to 155 atoms): 117 to 2,191 s each on 4 vCPUs (AMD EPYC, Intel Xeon).", "relaxations with a learned potential, and not DFT, 2 runs (154 atoms): 6 to 7 s each on one shared H100.", "r²SCAN relaxation and single point, in our DFT code, 3 runs (154 to 155 atoms): 156 to 512 s each on 8 vCPUs (AMD EPYC, Intel Xeon).", "single points in HSE06, DD-PBE0, HISS, with the search for lower states, in our DFT code, 3 runs (154 to 155 atoms): 39 to 55 s each on one H100.", "HSE06 relaxation and single point, in our DFT code, 3 runs (154 to 155 atoms): 21 to 36 s each on one H100.", "the molecule O₂ in each method, in our DFT code (2 atoms): 215 s on 8 vCPUs (AMD EPYC).", "r²SCAN force constants by finite differences, in our DFT code (155 atoms): 420 s on 8 vCPUs (Intel Xeon).", "single points in r²SCAN, HSE06, DD-PBE0, HISS, with the search for lower states, in our DFT code (155 atoms): 1,880 s on 32 vCPUs (AMD EPYC).", "single points in HSE06, with the search for lower states, in our DFT code (155 atoms): 1,875 s on 32 vCPUs (Intel Xeon)."]}